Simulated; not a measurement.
{"formula": "Ca2SnO4", "space_group": "Pbam", "property": "core-level binding energy in X-ray photoemission", "of": {"line": "Sn 3d5/2"}, "method": {"name": "HSE06 without the valence electrons' spin–orbit coupling, with a core electron taken out of one atom in a supercell of 56 atoms, and the valence electrons relaxed (ΔSCF)", "program": "dft", "known_error": "In our tests without moments, this calculation in HSE06 put 15 measured lines of elements past Ti too low by 0.4 to 2.8 eV, so only differences between one element's crystals should be set against measurements."}, "notes": ["The hole leaves the supercell charged. The DFT code adds 0.62 eV for its periodic images, with the electrons' permittivity of 3.6 to 3.8 that it gives in r²SCAN.", "Counted from the valence band's top, an energy tells as much of that top as of the atom's charge, and a spectrum that is counted from the Fermi level would lie higher.", "The energies are the calculation's own, with no measured line to set their scale. In the supercell, the DFT code's search for a lower state of the electrons was off. Satellites, vibrations and surfaces are left out.", "The remaining notes are on the crystal's structure and ground state.", "The gap in r²SCAN is typically 20 to 30% too narrow, by our tests."], "structure": {"cell": {"a": 5.743, "b": 9.717, "c": 3.266}, "sites": [["Ca", "4g", 0.0702, 0.3184, 0], ["Sn", "2b", 0, 0, 0.5], ["O", "4g", 0.2274, 0.0483, 0], ["O", "4h", 0.1357, 0.8073, 0.5]], "relaxed_in": "r²SCAN", "starting_structure": "a measured one from the Crystallography Open Database"}, "values": {"binding_energy_from_the_valence_band_top_eV": 480.62, "counted_from": "the valence band's top"}, "ground_state": {"method": "r²SCAN", "program": "dft", "energy_above_hull_meV_per_atom": 0, "magnetic_order": "none"}, "notes_on_the_results": {"notes": ["The same calculation in plain r²SCAN gives 483.79 eV. Part of that difference is the core's own, and alike in all of the element's crystals."]}, "run_times": {"this_property": ["HSE06 single point (14 atoms, 32 k-points): 13 s on 16 vCPUs (AMD EPYC).", "r²SCAN DFPT permittivity and Born charges with their ground state (14 atoms, 60 k-points, further k-points of its own for the field's response): 21 s on 16 vCPUs (Intel Xeon).", "pydefect, image-charge correction: 2 s on 4 vCPUs (AMD EPYC).", "HSE06 ΔSCF core-level binding energy from a ground state and a spin-polarised core-hole run (56 atoms, 8 k-points): 15 min on 16 vCPUs (AMD EPYC).", "r²SCAN single point (14 atoms, 32 k-points): 8 s on 4 vCPUs (AMD EPYC).", "r²SCAN ΔSCF core-level binding energy from a ground state and a spin-polarised core-hole run (56 atoms, 8 k-points): 29 s on 16 vCPUs (AMD EPYC).", "Together these used 4.2 vCPU-hours."]}}